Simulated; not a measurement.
{"material": "amorphous Al₅₅B₂₆Si₁₉ oxynitride with 5% N", "nominal_atomic_percent": {"Al": 21.52, "B": 10.17, "N": 3.04, "O": 57.83, "Si": 7.43}, "how_its_cells_were_made": "The learned potential PET-MAD-S 1.6 cooled 6 melts of about 98 atoms (starting temperature 3200 to 4200 K) at 87 to 110 K/ps, with its pressure corrected to DFT's, to 45% of their starting temperature, and then to 300 K in a few ps. VASP, in r²SCAN+rVV10 without spin, then relaxed each glass's atoms and volume at 0 K. Springs kept the hot anions from pairing. So fast a quench leaves more disorder than a real glass has, and the composition may really crystallise or unmix.", "cell": "Number 6 of 6. One cell's values scatter about the glass's.", "atoms_in_the_cell": {"Al": 21, "B": 10, "N": 3, "O": 58, "Si": 8}, "structure": {"method": "A learned potential's quench, last relaxed in r²SCAN+rVV10 by our DFT code.", "cubic_cell_side_angstrom": 10.561, "positions_angstrom": {"Al": [[7.66, 8.16, 1.39], [6.4, 3.18, 3.51], [10.26, 1.03, 5.73], [5.41, 10.09, 1.11], [3.78, 1.54, 9.92], [7.57, 4.4, 9.65], [1.36, 0.48, 9.29], [9.13, 7.43, 9.37], [10.46, 5.22, 9.76], [8.18, 4.48, 6.65], [4.69, 7.67, 5.04], [0.79, 8.37, 7.91], [6.26, 8.58, 9.0], [2.72, 0.22, 6.95], [5.05, 5.35, 7.58], [1.73, 7.68, 2.8], [1.96, 5.85, 8.21], [4.48, 4.87, 10.15], [9.04, 1.9, 8.26], [5.41, 10.11, 6.62], [8.62, 9.52, 6.9]], "B": [[3.77, 7.99, 7.62], [7.69, 6.49, 7.43], [6.6, 1.14, 9.91], [3.81, 8.74, 2.68], [2.67, 9.67, 0.66], [9.03, 1.6, 2.98], [0.23, 8.74, 5.07], [6.64, 6.12, 3.1], [0.63, 6.39, 5.82], [0.93, 3.27, 7.46]], "N": [[0.87, 4.06, 8.66], [0.5, 4.17, 0.51], [2.74, 8.78, 1.76]], "O": [[3.63, 2.85, 4.86], [3.83, 0.0, 0.43], [2.01, 1.87, 10.5], [7.65, 9.07, 2.95], [7.71, 2.19, 2.79], [10.44, 2.51, 6.98], [4.92, 3.72, 6.99], [8.05, 8.44, 5.61], [4.26, 5.27, 1.27], [7.66, 3.38, 0.48], [1.38, 6.11, 2.26], [7.93, 1.27, 9.66], [10.47, 1.68, 9.4], [3.78, 9.27, 6.8], [1.21, 10.08, 7.74], [8.15, 3.49, 8.15], [2.92, 1.01, 8.49], [9.59, 8.69, 8.16], [6.52, 0.96, 0.83], [3.46, 7.87, 3.79], [6.75, 9.72, 7.68], [4.52, 1.04, 6.41], [8.98, 8.15, 0.34], [0.63, 8.53, 3.83], [5.47, 1.22, 9.25], [10.19, 4.22, 2.85], [8.88, 3.93, 5.2], [9.67, 1.44, 4.11], [4.67, 8.08, 8.7], [0.98, 3.45, 4.71], [6.6, 4.88, 3.56], [7.43, 7.35, 8.48], [6.26, 2.5, 5.1], [6.21, 7.12, 4.13], [5.71, 9.23, 5.11], [4.98, 9.39, 2.62], [7.07, 6.61, 1.94], [0.57, 7.78, 6.09], [4.99, 2.9, 2.54], [8.84, 0.73, 6.95], [8.79, 5.64, 9.83], [1.38, 5.61, 6.58], [3.57, 5.35, 8.73], [1.63, 9.73, 10.38], [4.39, 6.89, 6.59], [10.5, 5.93, 4.75], [5.98, 5.02, 9.27], [4.13, 3.16, 0.11], [6.74, 5.66, 6.84], [2.4, 3.67, 2.31], [9.34, 1.28, 1.64], [8.94, 6.04, 7.18], [6.38, 8.92, 0.2], [2.18, 3.14, 6.94], [1.71, 1.04, 5.59], [10.16, 9.8, 5.6], [2.44, 7.62, 7.96], [0.46, 6.77, 9.08]], "Si": [[4.88, 2.58, 5.9], [10.21, 4.35, 4.44], [1.02, 4.56, 2.04], [3.92, 3.74, 1.72], [0.89, 2.93, 10.04], [7.93, 1.93, 1.07], [2.15, 2.64, 5.4], [7.08, 8.57, 4.35]]}}, "density": {"method": "The volume that VASP's r²SCAN+rVV10 gave after the learned potential's quench.", "known_error": "It was 4% from the measured density (root mean square) in 45 oxide glasses and dense films.", "g_per_cm3": 2.64}, "thermal_conductivity": {"method": "Calculated by the harmonic theory of Allen and Feldman, in r²SCAN+rVV10 without spin, by our plane-wave PAW DFT code. That relaxed the cell's atoms again at its volume, to 0.003 eV/Å, and found its force constants by perturbation theory, at 500 eV and Γ. They were interpolated to 4×4×4 wavevectors, with the long-ranged forces of the Born charges. A mode's diffusivity sums its couplings to the others by the heat flux, and we gave that sum's delta function a Gaussian's standard deviation of 1.6 meV, which is four spacings of the lower half of the modes. The modes have Bose–Einstein statistics, and the structure is frozen at every temperature. Anharmonicity, the long free paths of sound waves, any electrons' heat and a film's interfaces are left out.", "known_error": "It usually reads low, and it failed its check on films. For about 55 bulk oxide glasses at room temperature, it gave a median 0.8 of the measured value, and 0.65 to 1.1 for eight in ten. About a quarter of those were measured as diffusivities, which we multiplied by our own heat capacities. For 19 oxide and nitride films the median was 0.8 too, but that range was 0.5 to 1.6, and it predicted the changes between one laboratory's films no better than assuming none. In–Zn and In–Ga–Zn oxides read 0.45 to 0.75, and no oxide of Hf or Zr could be checked. Other temperatures are nearly unchecked, and the cold values can be much lower still, as Si₃N₄'s was at 100 K.", "at_300_k_w_per_m_k": 0.98, "along_x_y_and_z_at_300_k_w_per_m_k": [0.974, 0.966, 1.0], "by_temperature_w_per_m_k": {"100 K": 0.412, "150 K": 0.623, "200 K": 0.78, "250 K": 0.895, "300 K": 0.98, "400 K": 1.09, "500 K": 1.16, "600 K": 1.2}}, "dielectric_response": {"method": "Perturbation theory in r²SCAN+rVV10 by our DFT code, on a shifted 2×2×2 mesh, with the ions' part from the harmonic modes at Γ. One soft mode can dominate that part in a cell.", "known_error": "These weren't themselves checked against measurements. In 356 oxide cells both constants were a median 2% above those of a method in VASP, whose static constant erred by about 25% against measured oxides. That one was 1.6 to 1.8 times too high for five of nine films with much La or Zr, and only 0.4 to 0.6 of the four highest measured constants, those of Nb₂O₅, SrTa₂O₆, LaLuO₃ and a bismuth borate.", "electronic_dielectric_constant": 2.55, "static_dielectric_constant": 5.89, "mean_born_charges_e": {"Al": 2.75, "B": 2.12, "N": -1.94, "O": -1.69, "Si": 3.09}}, "run_times": ["r²SCAN+rVV10 relaxation, perturbation theory with a field and Allen–Feldman sums in our DFT code (100 atoms): 320 s on 16 vCPUs (AMD EPYC)."]}